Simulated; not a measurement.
{"formula": "SrCa2GaO", "space_group": "P4/mmm", "property": "orbital make-up of the electronic states", "method": {"name": "r²SCAN, with Löwdin's projections of the states", "program": "our DFT code", "known_error": "In our tests on 61 crystals, our DFT code and VASP agreed within 0.05 eV on a centre and 1 point on a share nine times in ten, but another choice of orbitals often changes a share by 10 to 60% of itself, and typically moves a centre by 0.1 eV, or by 0.3 for an early metal's d and 0.7 for a metal's p."}, "notes": ["Our DFT code projects the states on free atoms' orbitals, made orthogonal by Löwdin's method, and our own script averages over energy, so counts and shares are approximate.", "A shell's centre is the mean energy of the middle 80% of its filled states, over all its element's atoms, and its marks are the means around their 10% and 90% points. Its count includes its share of the bonds, so a formally empty shell has one too.", "What a shell has below the lowest energy that is counted, as in the 2s bands of N, O and F, is left out, so its count can be short.", "Energies are from the Fermi level, and states are counted down to −12 eV, or −17 for Ga 4s. A shell may have gaps between its marks, so its centre is a mean and needn't be a level. Weight in a distant band can pull a mark far out, and the centre too.", "Densities of states are of both spins, and are converged to about 5%, except beside narrow peaks and in dips. Those at the Fermi level are averaged over about 0.1 eV, so beside a steep edge they take in its tail.", "The rest of the states lies in shells that aren't named, such as most elements' outer s, or in no orbital, as between the atoms. Most metals' empty p shells aren't projected on, so their neighbours' counts and shares take in part of that weight.", "The empty d shells of Sr and Ca are projected on for the shares, and not for the counts.", "The d shells of Sr and Ca are wide enough to take in part of the neighbours' states, so their weight at the Fermi level can be too high."], "values": {"filled_shells": {"Ga 4s": {"electrons_per_atom": 1.6, "centre_eV": -5.52, "lower_mark_eV": -6.0, "upper_mark_eV": -4.2}, "Ga 4p": {"electrons_per_atom": 3.5, "centre_eV": -0.83, "lower_mark_eV": -1.7, "upper_mark_eV": -0.2}, "O 2p": {"electrons_per_atom": 5.4, "centre_eV": -4.54, "lower_mark_eV": -5.1, "upper_mark_eV": -4.1}}, "states_at_the_fermi_level_per_eV_per_atom": 0.57, "mean_states_per_eV_per_atom_in_ranges_from_the_fermi_level": {"−1.5 to 0 eV": 0.55, "−0.3 to 0 eV": 0.57, "0 to 0.3 eV": 0.45, "0 to 1.5 eV": 0.2}, "shares_at_the_fermi_level_percent": {"Ga 4p": 47, "Sr 4d": 26, "Ca 3d": 22, "the rest": 4}, "states_at_the_fermi_level_per_eV_per_atom_of_its_element": {"Sr 4d": 0.74, "Ca 3d": 0.31, "Ga 4s": 0.013, "Ga 4p": 1.34, "O 2p": 0.008}}, "structure": {"cell": {"a": 4.762, "c": 5.176}, "sites": [["Sr", "1a", 0, 0, 0], ["Ca", "2e", 0, 0.5, 0.5], ["Ga", "1c", 0.5, 0.5, 0], ["O", "1b", 0, 0, 0.5]], "relaxed_in": "r²SCAN", "starting_structure": "a calculated one from the Alexandria database"}, "ground_state": {"method": "r²SCAN", "program": "our DFT code", "energy_above_hull_meV_per_atom": 61, "magnetic_order": "none"}, "notes_on_the_results": {"notes": ["Within 1.5 eV of the Fermi level the density of states, per eV and atom and averaged over about 0.1 eV, is highest (0.74) at −0.35 eV. It stays above half of that from −1.63 to +0.23 eV, which reaches beyond those 1.5 eV. Within 1.5 eV of the Fermi level it is lowest (0.038) at +0.75 eV."]}, "run_times": {"this_property": ["Our DFT code, r²SCAN single point with density of states, 2 runs (5 atoms, 448 k-points, 2,548-point k-mesh for the density of states): 23 to 24 s each on 4 vCPUs (AMD EPYC).", "Of these, the runs added for the analysis of the shells (methods run: r²SCAN) used 92 vCPU-seconds.", "Of these, the runs added for the analysis of the Fermi level (methods run: r²SCAN) used 96 vCPU-seconds.", "A calculation may also rest on runs that weren't added for it."]}}